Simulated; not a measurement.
{"formula": "K2BrCl", "space_group": "R-3m", "property": "electric field gradients and quadrupole couplings", "method": {"name": "r²SCAN+rVV10", "program": "dft", "known_error": "In our tests on 74 crystals, 83 quadrupole couplings of various elements lay typically 10% from the measured ones, and within 25% four times in five, though small ones can be far off."}, "notes": ["The gradients are for atoms at rest. Vzz is the tensor's principal value of largest size. A coupling is the size of eQVzz/h, for the isotope's tabulated quadrupole moment Q (Stone, IAEA, INDC(NDS)-0833, 2021).", "The remaining notes are on the crystal's structure and ground state.", "The gap of a halide in r²SCAN+rVV10 is typically 25 to 35% too narrow, by our tests."], "structure": {"cell": {"a": 4.515, "c": 22.138}, "sites": [["K", "6c", 0, 0, 0.2459], ["Br", "3a", 0, 0, 0], ["Cl", "3b", 0, 0, 0.5]], "relaxed_in": "r²SCAN+rVV10", "starting_structure": "a calculated one from the Materials Project"}, "values": {"sites": {"K": {"Vzz_1e21_V_per_m2": 0.023, "asymmetry": 0.0, "isotope": "39K", "quadrupole_coupling_size_MHz": 0.033, "highest_NQR_line_MHz": 0.016}, "Br": {"Vzz_1e21_V_per_m2": 1.3, "asymmetry": 0.0, "isotope": "79Br", "quadrupole_coupling_size_MHz": 9.69, "highest_NQR_line_MHz": 4.84}, "Cl": {"Vzz_1e21_V_per_m2": -0.51, "asymmetry": 0.0, "Vzz_axis": "along c", "isotope": "35Cl", "quadrupole_coupling_size_MHz": 1.02, "highest_NQR_line_MHz": 0.509}}}, "ground_state": {"method": "r²SCAN+rVV10", "program": "dft", "energy_above_hull_meV_per_atom": 3, "magnetic_order": "none"}, "notes_on_the_results": {"notes": ["By Löwdin's projections, Cl's p orbital along the axis of Vzz holds 1.94 electrons, and the two across it 1.94 each on average. These counts move charge from anions to cations, so they compare only between sites with like neighbours, and to about 0.03 electron. In our tests an imbalance of under 0.2 electron followed the gradient poorly."]}, "run_times": {"this_property": ["r²SCAN+rVV10 single point with electric field gradients (4 atoms, 256 k-points): 5 s on 4 vCPUs (Intel Xeon).", "r²SCAN+rVV10 single point (4 atoms, 256 k-points): 10 s on 4 vCPUs (Intel Xeon).", "Together these used 60 vCPU-seconds."]}}